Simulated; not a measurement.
{"formula": "Cs2CdSn3Se8", "space_group": "P2_12_12_1", "property": "point defect", "of": {"defect": "Sn vacancy", "site": ["Sn", "4a", 0.2393, 0.4433, 0.3231]}, "method": {"name": "r²SCAN+rVV10 supercell at one k-point, searched from several starting structures in PBEsol, corrected for its size, and set against HSE06's band edges", "program": "VASP 6.6.1, with our DFT code for the band edges and the permittivity, and pydefect 0.10.1 for the correction", "known_error": "This sort of defect wasn't checked systematically, but donors' levels deeper than 0.1 eV were 0.4 eV from measured ones on average, and anion vacancies' 0.6 eV, and localised holes were up to 0.8 eV too deep; formation energies were 0.5 eV off for Schottky and Frenkel pairs, nearly all in halides, and a like calculation of neutral oxygen vacancies was 0.8 eV off."}, "notes": ["Charges from +2 to −4 were calculated, in a supercell of 112 atoms whose images lie 15.0 Å apart. There, at one mean-value k-point, away from Γ, VASP relaxed 59 defect structures with PBEsol, and then, with r²SCAN+rVV10, the best at each charge that the defect held. A relaxation stops, often at its first step in the second functional, once it is predicted to gain under 4 meV more in the first or 8 meV in the second, and that gain is counted. One that runs out of steps may have up to 50 meV left. The size correction (after Kumagai and Oba) uses a static permittivity taken as 7.8 to 11.7 by axis. In our DFT code's perturbation theory with r²SCAN a polar vibration is too near zero in frequency to fix the permittivity, and that vibration is taken as real and very soft. Of three sites it is on the one that is lowest at a charge of −4, by 0.24 and 0.40 eV in PBEsol. Its other charges were started only there, and on another site its levels may differ.", "At a charge of −2 or above, the vacancy's holes can bond the anions around it in many ways. So further starting structures brought those anions together, or moved one towards the empty site. The most promising new structures, if any, were also relaxed in r²SCAN+rVV10, and count where it finds them clearly lower. A still lower one isn't ruled out.", "The remaining notes are on the crystal's structure and ground state.", "The gap in r²SCAN+rVV10 is typically 20 to 30% too narrow, by our tests."], "caution": "Some of these results are doubtful; see the notes after them.", "structure": {"cell": {"a": 7.962, "b": 12.67, "c": 18.559}, "sites": [["Cs", "4a", 0.2442, 0.1844, 0.1565], ["Cs", "4a", 0.249, 0.8787, 0.0499], ["Cd", "4a", 0.0169, 0.9978, 0.3461], ["Sn", "4a", 0.0077, 0.479, 0.6535], ["Sn", "4a", 0.2341, 0.4258, 0.9847], ["Sn", "4a", 0.2393, 0.4433, 0.3231], ["Se", "4a", 0.0088, 0.1163, 0.9499], ["Se", "4a", 0.0151, 0.107, 0.7376], ["Se", "4a", 0.0253, 0.8751, 0.2298], ["Se", "4a", 0.0337, 0.8682, 0.4587], ["Se", "4a", 0.2358, 0.6323, 0.1588], ["Se", "4a", 0.2352, 0.6239, 0.9542], ["Se", "4a", 0.2411, 0.8596, 0.8506], ["Se", "4a", 0.2411, 0.6418, 0.3546]], "relaxed_in": "r²SCAN+rVV10", "starting_structure": "a measured one from the Crystallography Open Database"}, "values": {"host_band_gap_eV": 2.02, "stable_charges": [2, 1, 0, -1, -2], "further_charges_may_be_stable": true, "transition_levels": [{"charges": "+2/+1", "above_valence_band_eV": 0.95, "below_conduction_band_eV": 1.07}, {"charges": "+1/0", "above_valence_band_eV": 0.95, "below_conduction_band_eV": 1.06}, {"charges": "0/-1", "above_valence_band_eV": null, "below_conduction_band_eV": null}, {"charges": "-1/-2", "above_valence_band_eV": 1.7, "below_conduction_band_eV": 0.31, "kind": "hole localised at the defect"}], "formation_energy_with_fermi_level_at_valence_band_top_eV": {"+2": -0.41, "+1": 0.54, "0": 1.5, "-1": 3.0, "-2": 4.7, "-3": 7.53}, "formation_energy_with_fermi_level_in_mid_gap_eV": 1.5, "growth_for_these_energies": {"favours_the_defect": "most", "chemical_potentials_from_elements_at_0_K_eV": {"Sn": -1.43}, "in_equilibrium_with": ["solid CdSe from the Materials Project", "solid CsSe₄ from the Materials Project", "solid CsSnSe₃ from the Materials Project"]}, "opposite_growth": {"chemical_potentials_from_elements_at_0_K_eV": {"Sn": -0.47}, "in_equilibrium_with": ["solid CdSe from the Materials Project", "solid SnSe from the Materials Project", "solid CsSnSe₂ from Alexandria"], "adds_to_formation_energy_eV": 0.96}, "unpaired_electrons": {"+2": 0, "+1": 1, "0": 0, "-1": 1, "-2": 0}, "capture_of_a_carrier": {"charge_before": 1, "captures": "electron", "zero_phonon_line_eV": 1.06, "relaxation_energy_eV": 0.7, "mean_phonon_energy_meV": null, "huang_rhys_factor": null, "classical_barrier_to_nonradiative_capture_eV": null, "emission_peak_if_radiative_eV": null, "emission_width_at_300_K_eV": null}}, "ground_state": {"method": "r²SCAN+rVV10", "program": "our DFT code", "energy_above_hull_meV_per_atom": 0, "magnetic_order": "none"}, "notes_on_the_results": {"notes": ["Aligned by the mean electrostatic potential, HSE06's valence-band top lies 0.27 eV below r²SCAN+rVV10's, and its conduction-band bottom 0.23 eV above r²SCAN+rVV10's, whose gap is 1.52 eV with the supercell's settings. These values leave out spin–orbit coupling, which narrows the ground state's gap by 0.08 eV. Unless it is said below, a deep level stays put while those edges move, so its depth changes by that edge's shift.", "The level (0/−1) isn't settled, since if the localised hole comes out too deep, it comes out too near the valence band. The crossing (0/−2) doesn't depend on that, and lies 1.60 eV above the valence-band top. At the level (−1/−2) the hole is localised on and around one Se (one with 1 Cd and 3 Cs neighbours). Its energy is taken from the orbital that it empties, in the distorted cell with that orbital filled, since r²SCAN would spread it out, and moves with the valence-band top from r²SCAN to HSE06.", "At a charge of −2, one Se atom nearby moves 1.3 Å towards the site, and then has 1 Se at 2.40 Å and 1 Cd at 2.63 Å. At a charge of 0, one Se atom nearby moves 2.4 Å, into the empty site, and then has 2 Se at 2.36 to 2.39 Å, and 5 atoms have between them formed 3 Se–Se bonds of 2.36 to 2.51 Å. At a charge of +1, with one unpaired electron and 85% of the atoms' spin on two Se, one Se atom nearby moves 2.2 Å, into the empty site, and then has 2 Se at 2.36 to 2.38 Å. At a charge of +2, one Se atom nearby moves 2.5 Å, into the empty site, and then has 2 Se at 2.37 Å, and 5 atoms have between them formed 3 Se–Se bonds of 2.37 to 2.44 Å. At a charge of −1 the defect has the localised hole. 49% of its orbital is on one Se, with 35% in all on two more Se nearby. The first Se's bond to Cd, of 2.63 Å, lengthens by 0.10 Å, and its 3 bonds to Cs, of 3.71 to 4.24 Å, lengthen by between 0.06 and 0.52 Å. The Se moves 0.25 Å relative to those neighbours.", "At a charge of +1 the defect can capture an electron from the conduction-band bottom, which frees 1.06 eV. The atoms then rearrange, by 30.1 amu^½ Å in mass-weighted distance, and give 0.70 eV to phonons, so the emission peaks at 0.36 eV. Of that relaxation, 0.08 eV is the correction for the cell's size, mostly for the ions' polarisation beyond it. The motion and its forces are only those within the cell. An atom moves by 1.5 Å or more, so that distance is too long if a like site lies nearer. By the forces that set off that motion, the phonons' mean energy is 14 meV, and so the Huang–Rhys factor is 49. That makes the band 0.23 eV wide at half its height in the cold, and 0.45 eV at 300 K. The two states' parabolas cross 0.05 eV up, which is the classical barrier to capture without light. Any error in HSE06's gap passes into these energies. One pair of parabolas doesn't describe so long a move, so the phonons' energy, the Huang–Rhys factor and the barrier can't be trusted. By these energies so much of what the capture frees goes to phonons that it would hardly give light, so its peak and width are only for information. In our tests in GaN, this method's emission peaks were 0.15 to 0.9 eV too low.", "With the Fermi level at the conduction-band bottom, Cd on Sn's site and a distant vacancy of Cd together cost 0.7 eV less, so there this vacancy may turn into such a pair.", "These numbers aren't settled, and are only for information. Counted from the valence-band top, the runs put the level (0/−1) at 1.50 eV.", "With the Fermi level at the valence-band top, the formation energy is 9.77 eV at a charge of −4. By these runs that charge is never stable, and in a larger cell the defect may not keep it.", "With the Fermi level less than 0.20 eV above the valence-band top its energy is below zero, so it would form until it had pushed the Fermi level back.", "The charges +1 and −1 are stable by 0.10 eV at most, which is within this method's error, so they may not all be stable. Only the nearest neighbours are listed, so longer bonds may be left out."]}, "run_times": {"this_property": ["Our DFT code, r²SCAN single point, 2 runs (56 atoms): 22 s (6 k-points) and 2.6 min (24 k-points) on 16 vCPUs.", "Our DFT code, r²SCAN single point with band energies, 3 runs (56 atoms, 6 k-points): from 2.4 min (bands at 27 k-points) to 6.4 min (bands at 14 k-points) on 16 vCPUs (Intel Xeon), summing to 13 min.", "Our DFT code, HSE06 single point with band energies (56 atoms, 4 k-points, bands at 1 k-point): 24 min on 32 vCPUs (Intel Xeon).", "Our DFT code, r²SCAN single point with band energies (56 atoms, 18 k-points, bands at 4 k-points): 55 s on 16 vCPUs (AMD EPYC).", "Our DFT code, r²SCAN DFPT Γ-point phonons, permittivity and Born charges with their ground state (56 atoms, 12 k-points, 24-point k-mesh for the density and further k-points of its own for the field's response): 31 min on 16 vCPUs (AMD EPYC).", "pydefect, finite-size charge corrections, 63 runs: 2 to 5 s each on 4 vCPUs, summing to 2.5 min.", "Its runs, timed or not, include those on the perfect crystal, and any on an element, but not those behind its hull of competing phases."]}}